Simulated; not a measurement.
{"formula": "AgGa", "space_group": "Pnma", "property": "Bader charges", "method": {"name": "r²SCAN, with Bader's analysis of the density", "program": "our DFT code", "known_error": "In our tests on over 100 crystals, our DFT code's and VASP's mean charges of an element differed by 0.01 e in the median, and by about 0.3 e at most, in perchlorates, where our DFT code's match a calculation with all the electrons."}, "notes": ["A Bader charge is not an oxidation state: in a salt it's usually smaller, and in an alloy it also counts how the atoms share the space.", "Our own script averages the atoms' charges, and gives any maximum of the density on a bond between two like atoms of a non-metal or metalloid to those atoms.", "Electrons between the atoms, as in an electride, count as an atom's unless the density has a maximum there."], "values": {"mean_charges_e": {"Ag": -0.21, "Ga": 0.21}, "mean_basin_volumes_Å3": {"Ag": 18.7, "Ga": 16.2}}, "structure": {"cell": {"a": 6.555, "b": 3.063, "c": 6.954}, "sites": [["Ag", "4c", 0.0113, 0.25, 0.1773], ["Ga", "4c", 0.1694, 0.25, 0.5445]], "relaxed_in": "r²SCAN", "starting_structure": "a calculated one from the Open Quantum Materials Database"}, "ground_state": {"method": "r²SCAN", "program": "our DFT code", "energy_above_hull_meV_per_atom": 27, "magnetic_order": "none"}, "notes_on_the_results": {"notes": ["The remaining notes are on the crystal's structure and ground state.", "The crystal's relaxation began in space group P2_1/m with 8 atoms in the primitive cell, and ended within 0.03 Å of the higher symmetry of space group Pnma."]}, "run_times": {"this_property": ["Our DFT code, r²SCAN single point with Bader charges (8 atoms, 624 k-points): 13 s on 16 vCPUs (AMD EPYC)."]}}